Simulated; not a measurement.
{"formula": "Mg2Pd5Zn5", "space_group": "C2/m", "property": "optical response and colour of a metal", "method": {"name": "r²SCAN", "program": "dft", "known_error": "In our tests on 21 metals, its reflectance near 633 nm missed the measured one by 4 percentage points in the median, but by 19 to 28 in copper, TiN and AuAl₂, and in an earlier test by 38 in VN."}, "notes": ["The spectrum is that of independent particles, without local fields or spin–orbit coupling. The free electrons' damping isn't calculated, but taken as 0.1 eV. The transitions between bands are smeared by 0.1 eV, and their lifetimes, which would smooth peaks and dips, are left out.", "A reflectance is a flat surface's at normal incidence, and the colour is that of its mirror reflection in daylight. They and ε are means over polarisations. The film is free-standing and has that mean ε, and the sunlight is AM1.5G. The sphere is far smaller than the wavelength, and a value for a range is a mean over photon energy.", "The lowest plasmon is taken as the first energy at which ε₁ rises through zero with an ε₂ under 2, or under 5 if that zero is sharp."], "values": {"unscreened_plasma_energy_of_free_electrons_eV": 5.98, "least_unscreened_plasma_energy_over_polarisations_eV": 5.1, "polarisation_of_plasmon_and_onset": "in the direction in which the crystal conducts best", "lowest_plasmon_eV": null, "interband_onset_eV": null, "reflectance_percent": {"450 nm": 45, "550 nm": 65, "633 nm": 75, "650 nm": 76}, "permittivity_at_633_nm": {"ε1": -12, "ε2": 9.5}, "interband_ε2": {"0.5 eV": 89, "0.75 eV": 62, "1 eV": 31, "1.25 eV": 19, "1.5 eV": 15, "2 eV": 8.7, "3 eV": 7.9, "5 eV": 5.6}, "plasmonic_quality_−ε1/ε2_at_633_nm": 1.3, "colour_CIELAB": {"L*": 85, "a*": 1, "b*": 18, "C*": 18}, "sunlight_absorbed_by_an_opaque_piece_percent": 28, "daylight_through_a_10_nm_film_percent": 41, "width_of_hyperbolic_range_eV": 0.0, "absorption_of_a_small_sphere_in_water_um2_per_um3": {"400 to 700 nm": 28, "700 to 1350 nm": 3.2}, "mean_interband_ε2_from_800_to_2500_nm": 39}, "structure": {"cell": {"a": 12.786, "b": 3.337, "c": 9.209, "beta": 115.57}, "sites": [["Mg", "4i", 0.3379, 0, 0.9917], ["Pd", "2a", 0, 0, 0], ["Pd", "4i", 0.0973, 0, 0.7551], ["Pd", "4i", 0.1513, 0, 0.4797], ["Zn", "2d", 0, 0.5, 0.5], ["Zn", "4i", 0.2531, 0, 0.2827], ["Zn", "4i", 0.4316, 0, 0.7551]], "relaxed_in": "r²SCAN", "starting_structure": "a calculated one from the Alexandria database"}, "ground_state": {"method": "r²SCAN", "program": "dft", "energy_above_hull_meV_per_atom": 73, "magnetic_order": "none"}, "notes_on_the_results": {"notes": ["The free electrons' plasma energy is 5.98 eV (6.6 along b, 6.1 at 50° from c and 5.1 at 24° from a). The plasmon is given for light polarised in the direction in which the crystal conducts best. That polarisation's ε₁ first rises through zero at 10.71 eV, but with an ε₂ of 2.0 that is too damped to count as a plasmon. With such a loss a zero counts only if its width is under a fifth of its energy, and this one's width is more than that energy. That polarisation has no plasmon up to 24 eV.", "For light polarised in the direction in which the crystal conducts best, the ε₂ of the transitions between bands is already over 1 at 0.3 eV, the lowest energy that is looked at, so no onset is given.", "At 633 nm, by axis, ε is −13 + 6.3i along b, −13 + 12i at 44° from c and −11 + 9.9i at 19° from a. Depending on the polarisation, the reflectance runs from 70 to 80%, a contrast of 11 points by the unrounded values.", "The absorption of a small sphere of it in water has no strong, clear peak between 0.5 and 5 eV, but rises to 87 μm² per μm³ by 5 eV. The sphere's plasmon needs ε₁ near −3.5 and a small ε₂."]}, "run_times": {"this_property": ["r²SCAN single point with independent-particle optics (12 atoms, 400 k-points, 167 bands, k·p interpolation between the k-points): 57 s on 16 vCPUs (AMD EPYC)."]}}